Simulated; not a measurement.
{"formula": "K2Li2CeSe4", "space_group": "C2/m", "property": "electric field gradients and quadrupole couplings", "method": {"name": "r²SCAN+rVV10", "program": "dft", "known_error": "In our tests on 74 crystals, 83 quadrupole couplings of various elements lay typically 10% from the measured ones, and within 25% four times in five, though small ones can be far off."}, "notes": ["The gradients are for atoms at rest. Vzz is the tensor's principal value of largest size. A coupling is the size of eQVzz/h, for the isotope's tabulated quadrupole moment Q (Stone, IAEA, INDC(NDS)-0833, 2021). A site's number counts its element's sites in the structure's order.", "Spin–orbit coupling is left out, which can move the gradients at and beside Ce. In our tests it moved some heavy elements' by next to nothing, and Bi's in Bi₂Se₃ by over half.", "The remaining notes are on the crystal's structure and ground state.", "r²SCAN leaves the 4f electron of trivalent Ce at the Fermi level, which can make an insulator a metal. A partly filled 4f shell has several states in r²SCAN, and a calculation can end in one that is up to 0.1 eV per atom above the lowest."], "caution": "The crystal's structure or ground state is in some doubt; see the notes after the results.", "structure": {"cell": {"a": 15.309, "b": 4.251, "c": 7.674, "beta": 110.43}, "sites": [["K", "4i", 0.1379, 0, 0.5627], ["Li", "4i", 0.3174, 0, 0.0097], ["Ce", "2a", 0, 0, 0], ["Se", "4i", 0.1977, 0, 0.1778], ["Se", "4i", 0.4839, 0, 0.2391]], "relaxed_in": "r²SCAN+rVV10", "starting_structure": "a calculated one from the Alexandria database"}, "values": {"sites": {"K": {"Vzz_1e21_V_per_m2": -0.48, "asymmetry": 0.23, "isotope": "39K", "quadrupole_coupling_size_MHz": 0.7, "highest_NQR_line_MHz": 0.353}, "Li": {"Vzz_1e21_V_per_m2": -0.034, "asymmetry": 0.53, "Vzz_axis": "along b", "isotope": "7Li", "quadrupole_coupling_size_MHz": 0.033, "highest_NQR_line_MHz": 0.017}, "Ce": {"Vzz_1e21_V_per_m2": 6.85, "asymmetry": 0.02}, "Se1": {"Vzz_1e21_V_per_m2": -2.34, "asymmetry": 0.41}, "Se2": {"Vzz_1e21_V_per_m2": -1.56, "asymmetry": 0.04}}}, "ground_state": {"method": "r²SCAN+rVV10", "program": "dft", "energy_above_hull_meV_per_atom": 1, "magnetic_order": "none"}, "notes_on_the_results": {"notes": ["The remaining notes are on the crystal's structure and ground state.", "At its size, the gap in r²SCAN+rVV10 is typically 20 to 40% too narrow, by our tests, and can be under half the real one.", "Its Ce comes out tetravalent, with no moment, which is doubtful in a compound without N, O, F or Cl: in our tests Ce was trivalent in all 30 such compounds that had a gap and a measured structure, though most of their formulas ask for that. So the real crystal, if it exists, may have moments on Ce, and then a narrower gap or none, whatever the method's usual error."]}, "run_times": {"this_property": ["r²SCAN+rVV10 single point with electric field gradients (9 atoms, 160 k-points): 1.8 min on 4 vCPUs (Intel Xeon)."]}}